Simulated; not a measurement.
{"formula": "PuHICl", "space_group": "R3m", "property": "magnetic ground state among collinear orders", "method": {"name": "r²SCAN+rVV10", "program": "dft", "known_error": "On compounds of Ce, Yb and the actinides in our tests, it told rightly whether a magnet has a net moment or is an antiferromagnet in 29 of 41, and gave moments to 30 of 43 that have no magnetic order."}, "notes": ["The moments are spins alone, and a site's is that within a sphere whose radius is about 0.4 of its atom's shortest bond.", "The values with spin–orbit coupling rest on a further run, with no atom moved and the spins started along c. All the others leave it out. A small change in an actinide's spin doesn't show that the coupling matters little.", "A partly filled 5f shell has several states in r²SCAN, and a calculation can end in one that is up to 0.1 eV per atom above the lowest, with another gap and another ranking of the magnetic orders.", "The moments on plutonium are the spins alone, without the orbital moment, which opposes the spin and is usually as large or larger. The real moments on plutonium, and their order, may be quite different, or they may vanish. With five 5f electrons plutonium's real moment is about 1 μB at most, and with six it is zero, so a larger spin here doesn't mean a larger real moment.", "r²SCAN puts the filled 5f levels of plutonium too high and the empty ones too low, so the real gap may be much wider than r²SCAN's, as it was by 1.5 to 2 eV in our tests of three dioxides.", "With spin–orbit coupling a gap in r²SCAN+rVV10 is usually too narrow, so it needn't be nearer the real one than the gap without.", "The nearest spins form triangles, whose three spins can't all be opposed. So a non-collinear order, which this search leaves out, may be lower."], "caution": "Some of these results are doubtful; see the notes after them.", "values": {"magnetic_order": "antiferromagnetic", "kind_of_order_is_decided_in_this_method": true, "net_moment_μB_per_formula_unit": 0.0, "site_moments_μB": {"Pu": [4.33, -4.33]}, "with_spin_orbit": {"sizes_of_spin_moments_μB": {"Pu": 4.16}}, "without_it_on_the_same_k_points": {"sizes_of_spin_moments_μB": {"Pu": 4.33}}, "list_of_orders_from_another_structure_or_filling": [{"order": "the ground state's order (spins opposed in 2/3 of the Pu–Pu pairs at 3.95 Å, 1/3 at 6.84 Å and 1/3 at 7.47 Å)", "energy_meV_per_magnetic_atom": -80}, {"order": "spins opposed in 2/3 of the Pu–Pu pairs at 3.95 Å, 2/3 at 6.84 Å and 1/3 at 7.47 Å", "energy_meV_per_magnetic_atom": -73}, {"order": "spins opposed in 2/3 of the Pu–Pu pairs at 3.95 Å, 2/3 at 6.84 Å and 2/3 at 7.47 Å", "energy_meV_per_magnetic_atom": -73}, {"order": "parallel spins", "energy_meV_per_magnetic_atom": 0}]}, "structure": {"cell": {"a": 3.982, "c": 21.243}, "sites": [["Pu", "3a", 0, 0, 0], ["H", "3a", 0, 0, 0.3369], ["I", "3a", 0, 0, 0.77], ["Cl", "3a", 0, 0, 0.5871]], "relaxed_in": "r²SCAN+rVV10", "starting_structure": "a calculated one from the Alexandria database"}, "ground_state": {"method": "r²SCAN+rVV10", "program": "dft", "energy_above_hull_meV_per_atom": 4}, "notes_on_the_results": {"notes": ["By their coarse meshes of k-points, the list's energies can be several meV off.", "Spins are opposed in 2/3 of the Pu–Pu pairs at 3.98 Å. The spins form (110) layers 2.0 Å apart, two up and two down.", "This is the lowest state found from 13 collinear starts. The list's distances and energies, per Pu, are from rougher runs with fewer k-points, on the structure to which parallel spins first relaxed. With the two compared states relaxed and with the full k-points, this state lies 5.0 meV per Pu below parallel spins. The list leaves out further states, from +35 up. In the list, the state at 0 is a metal.", "Parallel spins gain 82 meV per Pu on leaving the crystal's symmetry, under which the electrons share a degenerate level's orbitals equally. That comes from filling some of those orbitals rather than others, together with the distortion, and mostly from the filling if the atoms hardly move. The comparison of the orders allows for it.", "Spin–orbit coupling, which the search of orders leaves out, splits an f shell's levels by itself, so the real crystal may gain nothing by distorting.", "In its magnetic order, a distortion shifts atoms by up to 0.02 Å, which is averaged out in the structure that is given. Before that averaging, Pu has 3 H (1 at 2.28 and 2 at 2.31 Å).", "The list is from before parallel spins gained 82 meV per Pu, so its differences hold much of that gain, and aren't couplings of the spins."]}}